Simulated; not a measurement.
{"formula": "Sr2Cu2CoO2S2", "space_group": "I4/mmm", "property": "phonon spectrum", "method": {"name": "harmonic phonons by finite displacements in r²SCAN", "program": "The DFT code for the forces and phonopy 4.13 for the interpolation, with our own scripts for the force constants and sums", "known_error": "In our tests of r²SCAN on magnetic insulators, mostly with a U, the highest optical frequency at Γ, without any longitudinal shift, was typically 1% from the measured one and at worst 35% (17 crystals), and the entropy, which lacks the spins' part, up to 22% too low (4)."}, "notes": ["The force constants are from frozen waves at 8 distinct wavevectors, on a superlattice that is at least 11 Å across.", "Its magnetic state has less symmetry than its space group, as has any distortion that comes with it, which can split modes, and where it makes two kinds of one named point, the softer is listed.", "The LO–TO splitting is from Born charges and ε∞ found by perturbation theory with PBEsol+U, on the crystal as relaxed in PBEsol+U, with a U of 3.32 eV on Co, so the longitudinal modes and the highest frequency are less sure than the rest.", "The optical frequencies at Γ are without the shift of the longitudinal modes.", "The sums over the modes are given whether or not the crystal survives to each temperature, and leave out anharmonicity, thermal expansion and the spins' part.", "An instability between the calculated wavevectors could be missed, as could a weak one to a uniform strain.", "The Debye temperature is that of a Debye spectrum with the same mean frequency, and can lie far from the usual one, which rests on the sound waves.", "The dispersion's lines are in the reciprocal axes of the conventional cell, and run from Γ up to the wave that doubles the primitive cell. A point with * is interpolated, which is least sure for the lowest branches, and can make a real mode imaginary. At ζ = 0 the longitudinal modes have their shift for that direction. The moments make some equivalent directions unlike. Each line is only one of those, and its indices don't say which.", "Wavevectors q are in the reciprocal axes of the conventional cell.", "The remaining notes are on the crystal's structure and ground state.", "r²SCAN can choose the wrong magnetic order, or give one to a crystal that really has none.", "r²SCAN puts the magnetic metals Cr, Fe and Co too low in energy beside many of their compounds, so this crystal's energy above the hull may be too high."], "caution": "The crystal's structure or ground state is in some doubt; see the notes after the results.", "structure": {"cell": {"a": 3.94, "c": 18.192}, "sites": [["Sr", "4e", 0, 0, 0.4076], ["Cu", "4d", 0, 0.5, 0.25], ["Co", "2a", 0, 0, 0], ["O", "4c", 0, 0.5, 0], ["S", "4e", 0, 0, 0.174]], "relaxed_in": "r²SCAN", "starting_structure": "a measured one from the Crystallography Open Database"}, "values": {"has_imaginary_modes": false, "highest_frequency_cm-1": 625, "optical_frequencies_at_gamma_cm-1": [66, 66, 66, 74, 93, 100, 106, 109, 151, 151, 152, 155, 169, 178, 187, 202, 225, 232, 275, 308, 338, 341, 550, 561], "highest_longitudinal_frequency_at_gamma_cm-1": 584, "frequencies_at_zone_boundary_cm-1": {"q = (0, 0, 1)": [44, 45, 45, 46, 73, 74, 76, 78, 92, 100, 106, 150, 152, 160, 162, 176, 177, 203, 227, 229, 232, 273, 308, 338, 397, 550, 561], "q = (1/2, 0, 1/2)": [62, 62, 76, 77, 80, 84, 101, 103, 109, 112, 150, 164, 173, 178, 192, 195, 195, 199, 243, 257, 274, 279, 282, 348, 404, 541, 542], "q = (1/2, 1/2, 0)": [73, 76, 78, 80, 80, 86, 116, 122, 131, 137, 137, 155, 158, 179, 191, 226, 230, 230, 234, 238, 273, 277, 288, 290, 307, 469, 624]}, "dispersion_cm-1": {"(ζ, 0, 0)": {"ζ = 0": [0, 0, 0, 66, 66, 66, 74, 93, 100, 106, 109, 151, 151, 155, 157, 175, 187, 202, 207, 225, 232, 275, 320, 341, 374, 554, 579], "ζ = 1/2*": [62, 62, 76, 77, 80, 84, 100, 104, 109, 112, 150, 164, 173, 177, 192, 194, 195, 201, 241, 259, 273, 278, 282, 348, 404, 540, 542], "ζ = 1": [44, 45, 45, 46, 73, 74, 76, 78, 92, 100, 106, 150, 152, 160, 162, 176, 177, 203, 227, 229, 232, 273, 308, 338, 397, 550, 561]}, "(ζ, ζ, 0)": {"ζ = 0": [0, 0, 0, 66, 66, 66, 74, 93, 100, 106, 109, 151, 151, 155, 164, 169, 187, 202, 210, 225, 232, 275, 308, 341, 381, 550, 584], "ζ = 1/4*": [63, 69, 71, 76, 77, 83, 86, 93, 123, 123, 141, 157, 161, 177, 207, 209, 214, 222, 239, 247, 259, 265, 281, 282, 437, 439, 618], "ζ = 1/2": [73, 76, 78, 80, 80, 86, 116, 122, 131, 137, 137, 155, 158, 179, 191, 226, 230, 230, 234, 238, 273, 277, 288, 290, 307, 469, 624]}, "(0, 0, ζ)": {"ζ = 0": [0, 0, 0, 66, 66, 66, 74, 93, 106, 106, 109, 151, 151, 152, 169, 178, 187, 202, 212, 225, 232, 275, 308, 338, 400, 550, 561], "ζ = 1/2*": [24, 25, 40, 58, 60, 71, 77, 92, 98, 103, 108, 151, 152, 155, 167, 177, 180, 203, 221, 226, 232, 274, 308, 338, 398, 550, 561], "ζ = 1": [44, 45, 45, 46, 73, 74, 76, 78, 92, 100, 106, 150, 152, 160, 162, 176, 177, 203, 227, 229, 232, 273, 308, 338, 397, 550, 561]}}, "density_of_states": {"bin_width_cm-1": 40, "percent_of_modes": [0, 16, 17, 12, 12, 14, 12, 4, 2, 1, 2, 2, 1, 1, 2, 2]}, "mean_frequency_cm-1": 200, "mean_frequency_by_element_cm-1": {"Sr": 132, "Cu": 87, "Co": 212, "O": 359, "S": 216}, "debye_temperature_of_the_mean_frequency_K": 384, "widest_gap_cm-1": 0, "zero_point_energy_meV_per_atom": 37.2, "vibrational_free_energy_meV_per_atom": {"50 K": 37, "100 K": 33, "200 K": 15, "298 K": -14, "600 K": -142, "1000 K": -371}, "vibrational_entropy_J_per_K_mol_atoms": {"50 K": 3.6, "100 K": 11.0, "200 K": 23.3, "298 K": 31.9, "600 K": 48.4, "1000 K": 61.0}, "isochoric_heat_capacity_J_per_K_mol_atoms": {"50 K": 7.1, "100 K": 14.4, "200 K": 20.5, "298 K": 22.6, "600 K": 24.3, "1000 K": 24.7}, "isochoric_specific_heat_at_298_K_J_per_g_K": 0.445, "mean_on_site_force_constant_N_per_m": {"Sr": 101, "Cu": 34, "Co": 193, "O": 142, "S": 95}, "rms_displacement_along_one_axis_at_298_K_Å": {"Sr": 0.085, "Cu": 0.141, "Co": 0.081, "O": 0.092, "S": 0.095}, "rms_displacement_along_one_axis_at_0_K_Å": {"Sr": 0.041, "Cu": 0.058, "Co": 0.042, "O": 0.06, "S": 0.053}, "rms_displacement_by_axis_at_298_K_Å": {"Sr": {"c": 0.087, "perpendicular to c": 0.084}, "Cu": {"c": 0.13, "perpendicular to c": 0.147}, "Co": {"c": 0.104, "perpendicular to c": 0.065}, "O": {"c": 0.115, "perpendicular to c": 0.078}, "S": {"c": 0.102, "perpendicular to c": 0.091}}}, "ground_state": {"method": "r²SCAN", "program": "dft", "energy_above_hull_meV_per_atom": 65, "magnetic_order": "antiferromagnetic"}, "notes_on_the_results": {"notes": ["The zone's boundary is listed only where a wave doubles the cell. The softest mode there has 58% of its kinetic energy on Sr, 22% on Co and 11% on O, and moves the atoms mostly perpendicular to c.", "The spectrum has no gap wider than 6 cm⁻¹.", "The forces are those of its calculated antiferromagnetic order at 0 K.", "The remaining notes are on the crystal's structure and ground state.", "In its magnetic order, a distortion strains the crystal by up to 0.9%, which is averaged out in the structure that is given.", "Without a U, the gap in r²SCAN of a compound with moments on an open d shell can be several times too narrow."]}, "run_times": {"this_property": ["r²SCAN single point, 29 runs (spin-polarised): from 26 s (18 atoms, 96 k-points) to 4.4 min (36 atoms, 48 k-points) on 16 vCPUs, summing to 67 min.", "r²SCAN single point, 32 runs (36 atoms, 48 k-points, spin-polarised): 2.2 to 6.5 min each on 16 vCPUs, summing to 1.8 h.", "PBEsol+U single point, 4 runs (18 atoms, spin-polarised): from 10 s (24 k-points, light settings) to 23 s (36 k-points) on 4 vCPUs (AMD EPYC), summing to 60 s.", "PBEsol+U single point (18 atoms, 189 k-points, spin-polarised): 19 s on 16 vCPUs (AMD EPYC).", "PBEsol+U search for the lowest filling of the orbitals, 2 runs (18 atoms, 15 k-points, spin-polarised, light settings): 6 to 33 s each on 4 vCPUs (AMD EPYC).", "PBEsol+U relaxation (18 atoms, 36 k-points, spin-polarised, 6 steps): 18 s on 16 vCPUs (AMD EPYC).", "PBEsol+U single point with band energies, 2 runs (18 atoms, 189 k-points, spin-polarised): 17 s (bands at 5 k-points) and 26 s (bands at 45 k-points) on 16 vCPUs (AMD EPYC).", "PBEsol+U DFPT permittivity and Born charges with their ground state (18 atoms, 120 k-points, 800-point k-mesh for the field's response in a reduced basis, spin-polarised): 11 min on 32 vCPUs (AMD EPYC).", "phonopy, phonon spectrum and thermal properties from given force constants (9 atoms): 3 s on 4 vCPUs (AMD EPYC).", "phonopy, phonon density of states from given force constants (9 atoms): 2 s on 4 vCPUs (AMD EPYC).", "phonopy, phonon dispersion from given force constants (9 atoms): 2 s on 4 vCPUs (AMD EPYC).", "Together these used 53 vCPU-hours."]}}